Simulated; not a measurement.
{"material": "amorphous SiO₂/largely crystalline HfO₂ with an oxide layer of 75% P and 25% Ba", "family": "dipole layers between amorphous silica and largely crystalline hafnia", "design": {"dopant": "P", "codopant": "Ba", "share": 25}, "added_cations_1e14_per_cm2": {"Ba": 1.81, "P": 5.44}, "method": "Learned potentials made this structure. NEP89 quenched the two films, and PET-MAD relaxed them, and then, with every mass set to 25 u, melted the middle of the stack at 5000 K, held it at 3200 K for 4.5 ps, cooled it to 1400 K in 9 ps and then to 100 K, and relaxed it. r²SCAN at 500 eV (PAW, Γ point, dipole correction) then relaxed it for up to 12 steps, towards 0.12 eV/Å. Atoms tagged 0 stayed where the potentials put them, and those tagged 2 moved as one body. The undoped stacks' and crystalline oxides' values were calculated beforehand in the DFT code, with the same PAW files. A threshold shift is the vacuum step of a blank, which is the same stack with a layer of HfO₂, less this stack's. In trials with P alone, no chain of bonds joined the silica to the hafnia in 3 of 16 cells. The shift of such a cell is that of two separate faces with the oxide between them, and not of a bonded gate stack.", "check_against_measurements": "This method missed its check: for six elements, differences between mean shifts were 0.32 V off, where 0.25 was allowed and predicting no change gives 0.44. That supports a large change's direction, and not its size. The other quantities are unchecked. No measured shift was compared for Ba. No measured shift was compared for P.", "limits": "There is no silicon channel, gate metal or fixed charge, and the layer was put at the interface by hand. The potentials have no explicit long-range electrostatics. PET-MAD's energies favour large dipoles more than r²SCAN's do, so it probably exaggerates differences between layers. The slab's free faces can set its gap. The melt's height is fixed by an assumed volume for each oxide, which the added thickness mostly repeats.", "note": "This is one small glass. Its step scatters from glass to glass by 0.6 to 1.2 V, depending on the layer, so only the mean of many is a prediction. A state's shares are as the DFT code divides it among the atoms, and another division would give other shares.", "zero_of_the_shifts": "The blank only adds HfO₂ to HfO₂, which should shift nothing, yet its vacuum step lies 0.26 ± 0.05 V from that of the stack with no layer, for an unknown cause. So the zero of these shifts is unsure by about that much, and those from the blank were mostly more negative than the measured ones.", "threshold_shift_of_all_cells_V": {"mean": -0.817, "standard_error": 0.097, "cells": 127, "mean_from_the_stack_with_no_layer": -0.553}, "r2SCAN": {"vacuum_step_hafnia_less_silica_eV": -0.477, "slab_gap_eV": 4.405, "highest_filled_state_shares": {"Si": 0.03, "O": 0.94, "Hf": 0.01, "P": 0.0, "Ba": 0.02}, "lowest_empty_state_shares": {"Si": 0.0, "O": 0.39, "Hf": 0.61, "P": 0.0, "Ba": 0.0}, "threshold_shift_V": -1.544, "largest_force_left_eV_per_angstrom": 0.168, "dopants": {"Ba": {"effective_coordination_number": 4.87, "oxygen_bond_angstrom": 2.672, "share_of_its_oxygens_on_Si": 0.36, "share_of_its_oxygens_on_Hf": 0.45}, "P": {"effective_coordination_number": 3.87, "oxygen_bond_angstrom": 1.533, "share_of_its_oxygens_on_Si": 0.0, "share_of_its_oxygens_on_Hf": 0.71}}, "Si_O_Si_bridges": 46, "oxygens_on_one_Si": 4, "O_O_bonds": 0}, "structure_from_the_learned_potentials": {"cell_angstrom": [10.5, 10.5, 30.0], "elements": "Si O O Si O O Si O O O O O O O O O O O Si Si O Si O O O O Si Si O O Si O O Si Si O Si O Si Si O O O O Si Si O O O O O O O Si Si O O O Si Si Si O O Si O O O Si O O O Si O Hf Hf O Hf O O O Hf O O Hf O O O O O O Hf Hf Hf O O O O Hf O Hf Hf O O Hf Hf O O Hf O Hf Hf O Hf O Hf O Hf O O O O O Hf O O Hf O O O Hf O O O O O O O O O O O Hf O Hf P P O O P O O P O O Ba O O O O O O O O O P P Ba O O", "tags": "1101100101110010011011110110010001000101000001111001001000110110100010101112221221122122211212112222111212211222211211112211221211212112212211121111111111111111111111111", "positions_angstrom": [[4.338, 9.865, 11.486], [3.408, 6.56, 9.821], [6.627, 9.704, 5.339], [9.616, 1.084, 10.879], [8.434, 6.391, 11.934], [6.718, 4.893, 7.533], [4.509, 2.993, 8.246], [5.877, 2.943, 9.111], [7.6, 8.615, 7.631], [0.297, 0.555, 11.922], [5.791, 6.21, 11.201], [7.101, 9.715, 9.944], [5.556, 5.339, 5.196], [1.045, 4.351, 5.857], [4.24, 10.074, 9.89], [8.348, 3.036, 8.197], [1.243, 9.675, 5.47], [7.585, 4.578, 10.157], [1.384, 4.039, 12.502], [0.204, 8.68, 6.247], [4.287, 8.23, 11.669], [7.271, 10.148, 11.49], [3.017, 0.062, 12.124], [10.006, 8.124, 10.48], [4.457, 6.346, 7.316], [8.122, 8.975, 12.221], [4.718, 7.216, 10.466], [7.862, 9.688, 6.416], [9.864, 2.401, 6.16], [1.427, 4.158, 10.819], [4.021, 10.445, 8.356], [7.293, 3.114, 5.748], [2.915, 6.08, 5.223], [0.972, 2.948, 9.838], [3.371, 5.82, 8.378], [4.822, 3.277, 6.667], [7.117, 3.914, 8.777], [9.713, 0.066, 9.596], [1.555, 5.878, 6.112], [7.382, 6.033, 10.771], [3.652, 4.265, 8.796], [3.831, 10.454, 5.236], [1.917, 5.953, 7.694], [3.85, 1.557, 8.446], [6.113, 4.17, 6.195], [1.737, 0.381, 11.15], [5.433, 7.909, 9.209], [1.811, 5.494, 13.205], [8.146, 1.007, 11.553], [1.891, 1.73, 6.089], [5.171, 9.845, 7.374], [1.926, 1.673, 10.207], [8.015, 0.734, 6.905], [0.844, 2.901, 6.593], [9.269, 7.839, 11.916], [9.223, 9.119, 5.738], [2.683, 10.059, 7.52], [0.941, 3.118, 8.207], [0.148, 9.234, 9.454], [6.968, 8.382, 9.058], [2.395, 0.167, 6.034], [10.285, 4.126, 12.964], [5.763, 10.38, 12.072], [8.362, 2.306, 6.726], [1.579, 9.59, 10.147], [4.749, 7.971, 5.317], [0.517, 7.113, 5.855], [4.431, 6.442, 5.702], [7.747, 7.094, 9.619], [0.293, 8.938, 7.854], [9.969, 2.551, 10.352], [5.069, 9.499, 5.775], [7.725, 8.695, 19.575], [5.995, 2.015, 20.641], [8.98, 0.219, 19.591], [3.676, 9.106, 22.984], [4.793, 7.357, 23.273], [6.158, 0.354, 24.746], [10.323, 7.41, 21.189], [3.674, 5.611, 22.985], [4.791, 0.356, 23.271], [2.57, 3.999, 16.387], [6.966, 2.898, 18.928], [7.456, 9.1, 24.374], [3.676, 2.108, 22.983], [5.251, 3.813, 21.208], [8.926, 5.603, 22.985], [6.202, 2.1, 22.787], [8.601, 0.35, 24.796], [4.337, 5.62, 19.121], [8.595, 7.061, 18.627], [2.208, 9.104, 24.378], [0.788, 5.571, 20.504], [3.352, 3.858, 24.797], [4.816, 8.04, 17.04], [4.388, 2.194, 19.421], [8.6, 3.848, 24.795], [4.79, 3.859, 23.271], [8.605, 7.352, 24.802], [7.453, 2.099, 24.372], [3.574, 0.436, 18.889], [4.387, 9.035, 14.734], [2.922, 6.527, 16.29], [2.205, 2.106, 24.373], [3.393, 7.29, 18.445], [0.909, 3.857, 24.747], [8.927, 9.1, 22.984], [1.144, 8.935, 20.734], [2.183, 7.26, 20.212], [10.045, 7.352, 23.276], [10.041, 3.851, 23.272], [0.956, 9.095, 22.794], [7.456, 5.601, 24.374], [4.874, 0.364, 21.121], [5.997, 9.224, 20.529], [3.357, 7.359, 24.804], [0.843, 2.165, 20.593], [4.223, 8.958, 19.379], [5.105, 3.72, 17.357], [5.232, 7.454, 21.183], [6.204, 9.098, 22.79], [6.164, 7.352, 24.747], [3.241, 3.618, 18.441], [2.42, 1.857, 17.97], [6.159, 3.855, 24.745], [2.205, 5.607, 24.377], [10.246, 0.197, 21.201], [0.952, 2.1, 22.789], [10.307, 3.849, 21.206], [10.362, 5.776, 13.995], [6.203, 5.602, 22.789], [8.195, 0.177, 17.608], [0.953, 5.6, 22.791], [9.996, 5.819, 19.116], [9.973, 1.861, 19.248], [3.351, 0.358, 24.796], [8.925, 2.099, 22.981], [2.104, 0.272, 20.255], [0.914, 7.351, 24.752], [0.91, 0.356, 24.747], [5.882, 0.22, 18.583], [5.742, 5.638, 20.576], [2.068, 3.764, 20.104], [10.041, 0.351, 23.272], [6.742, 0.355, 17.331], [4.708, 9.275, 16.169], [9.963, 7.897, 17.123], [10.26, 7.593, 13.144], [0.436, 9.006, 17.49], [6.511, 1.795, 16.709], [7.564, 6.539, 16.96], [7.389, 5.47, 15.891], [0.626, 5.519, 15.883], [1.908, 5.481, 18.173], [4.131, 6.499, 13.962], [2.139, 2.792, 13.111], [3.85, 10.389, 16.806], [6.078, 5.476, 15.195], [6.245, 9.906, 16.206], [7.345, 5.876, 19.632], [1.878, 8.554, 17.825], [0.46, 10.212, 16.62], [7.41, 0.548, 20.74], [10.427, 9.297, 19.021], [6.489, 3.191, 17.519], [1.95, 5.392, 16.606], [2.016, 1.447, 15.252], [8.574, 5.438, 14.949], [7.53, 4.049, 16.744]]}, "structure_after_r2SCAN": {"cell_angstrom": [10.5, 10.5, 30.0], "elements": "Si O O Si O O Si O O O O O O O O O O O Si Si O Si O O O O Si Si O O Si O O Si Si O Si O Si Si O O O O Si Si O O O O O O O Si Si O O O Si Si Si O O Si O O O Si O O O Si O Hf Hf O Hf O O O Hf O O Hf O O O O O O Hf Hf Hf O O O O Hf O Hf Hf O O Hf Hf O O Hf O Hf Hf O Hf O Hf O Hf O O O O O Hf O O Hf O O O Hf O O O O O O O O O O O Hf O Hf P P O O P O O P O O Ba O O O O O O O O O P P Ba O O", "tags": "1101100101110010011011110110010001000101000001111001001000110110100010101112221221122122211212112222111212211222211211112211221211212112212211121111111111111111111111111", "positions_angstrom": [[4.348, 9.892, 11.485], [3.421, 6.576, 9.81], [6.627, 9.704, 5.339], [9.627, 1.123, 10.862], [8.454, 6.435, 11.913], [6.718, 4.893, 7.533], [4.509, 2.993, 8.246], [5.879, 2.942, 9.103], [7.6, 8.615, 7.631], [0.302, 0.572, 11.902], [5.81, 6.243, 11.184], [7.131, 9.711, 9.942], [5.556, 5.339, 5.196], [1.045, 4.351, 5.857], [4.258, 10.086, 9.885], [8.348, 3.036, 8.197], [1.243, 9.675, 5.47], [7.584, 4.577, 10.16], [1.439, 4.1, 12.393], [0.204, 8.68, 6.247], [4.299, 8.259, 11.64], [7.286, 10.172, 11.482], [3.018, 0.094, 12.092], [9.97, 8.167, 10.443], [4.457, 6.346, 7.316], [8.13, 9.007, 12.23], [4.731, 7.236, 10.446], [7.862, 9.688, 6.416], [9.864, 2.401, 6.16], [1.488, 4.216, 10.718], [4.021, 10.445, 8.356], [7.293, 3.114, 5.748], [2.915, 6.08, 5.223], [0.987, 2.972, 9.824], [3.371, 5.82, 8.378], [4.822, 3.277, 6.667], [7.117, 3.914, 8.777], [9.739, 0.121, 9.567], [1.555, 5.878, 6.112], [7.401, 6.041, 10.764], [3.652, 4.265, 8.796], [3.831, 10.454, 5.236], [1.917, 5.953, 7.694], [3.85, 1.557, 8.446], [6.113, 4.17, 6.195], [1.74, 0.405, 11.123], [5.444, 7.925, 9.19], [1.899, 5.526, 13.107], [8.155, 1.036, 11.526], [1.891, 1.73, 6.089], [5.171, 9.845, 7.374], [1.928, 1.686, 10.175], [8.015, 0.734, 6.905], [0.844, 2.901, 6.593], [9.281, 7.883, 11.902], [9.223, 9.119, 5.738], [2.683, 10.059, 7.52], [0.941, 3.118, 8.207], [0.144, 9.266, 9.443], [6.984, 8.379, 9.061], [2.395, 0.167, 6.034], [10.336, 4.217, 12.814], [5.777, 10.405, 12.056], [8.362, 2.306, 6.726], [1.58, 9.604, 10.133], [4.749, 7.971, 5.317], [0.517, 7.113, 5.855], [4.431, 6.442, 5.702], [7.753, 7.075, 9.586], [0.293, 8.938, 7.854], [9.989, 2.598, 10.366], [5.069, 9.499, 5.775], [7.789, 8.582, 19.216], [6.131, 1.894, 20.272], [9.007, 0.08, 19.171], [3.705, 8.963, 22.597], [4.822, 7.215, 22.886], [6.188, 0.212, 24.358], [10.289, 7.238, 20.804], [3.704, 5.468, 22.598], [4.82, 0.214, 22.883], [2.528, 3.66, 16.368], [7.094, 2.806, 18.6], [7.486, 8.957, 23.987], [3.705, 1.966, 22.596], [5.298, 3.672, 20.814], [8.956, 5.461, 22.598], [6.232, 1.958, 22.4], [8.63, 0.208, 24.408], [4.348, 5.518, 18.84], [8.645, 6.937, 18.282], [2.237, 8.962, 23.99], [0.785, 5.403, 20.141], [3.381, 3.716, 24.41], [4.619, 8.049, 16.524], [4.551, 2.068, 19.028], [8.63, 3.706, 24.407], [4.82, 3.716, 22.884], [8.635, 7.21, 24.414], [7.482, 1.957, 23.984], [3.64, 0.299, 18.798], [4.074, 9.351, 14.442], [3.007, 6.145, 16.103], [2.235, 1.964, 23.986], [3.398, 7.166, 18.127], [0.939, 3.714, 24.36], [8.957, 8.957, 22.597], [1.092, 8.774, 20.374], [2.201, 7.182, 19.846], [10.074, 7.209, 22.889], [10.07, 3.709, 22.884], [0.986, 8.952, 22.406], [7.485, 5.458, 23.987], [4.93, 0.242, 20.696], [6.085, 9.075, 20.175], [3.386, 7.216, 24.416], [0.942, 2.002, 20.098], [4.317, 8.804, 18.995], [5.179, 3.716, 17.131], [5.288, 7.323, 20.814], [6.233, 8.956, 22.402], [6.193, 7.21, 24.36], [3.335, 3.541, 18.376], [2.206, 1.794, 18.317], [6.189, 3.712, 24.358], [2.234, 5.464, 23.99], [10.252, 0.047, 20.778], [0.982, 1.958, 22.402], [10.328, 3.683, 20.778], [10.431, 5.815, 13.901], [6.233, 5.459, 22.402], [8.202, 0.036, 17.145], [0.983, 5.458, 22.404], [10.011, 5.666, 18.705], [9.984, 1.715, 18.83], [3.381, 0.215, 24.408], [8.954, 1.957, 22.594], [2.193, -0.009, 20.125], [0.943, 7.209, 24.365], [0.939, 0.214, 24.359], [5.967, 0.114, 18.261], [5.813, 5.513, 20.243], [2.211, 3.754, 20.028], [10.071, 0.208, 22.884], [6.744, 0.293, 16.966], [4.531, 9.407, 15.861], [9.938, 7.729, 16.652], [10.321, 7.658, 13.085], [0.435, 8.805, 17.056], [6.523, 1.756, 16.395], [7.464, 6.481, 16.671], [7.391, 5.405, 15.597], [0.666, 5.235, 15.721], [1.9, 5.307, 18.01], [4.172, 6.618, 13.895], [2.13, 2.803, 12.963], [3.763, 10.47, 16.677], [6.128, 5.358, 14.825], [6.099, 9.933, 15.833], [7.388, 5.76, 19.269], [1.859, 8.29, 17.342], [0.474, 10.04, 16.23], [7.487, 0.395, 20.4], [10.437, 9.105, 18.586], [6.547, 3.139, 17.221], [1.965, 5.091, 16.465], [1.928, 1.324, 14.978], [8.628, 5.452, 14.728], [7.582, 3.986, 16.42]]}, "run_times": ["melt and quench of 2 cells with the learned potential PET-MAD, 64 runs (169 atoms): 2,009 to 7,471 s each on 4 vCPUs (AMD EPYC, Intel Xeon).", "r²SCAN relaxation, 128 runs (169 atoms): 152 to 1,384 s each on 16 vCPUs (AMD EPYC, Intel Xeon).", "HSE06 single point, 4 runs (169 atoms): 619 to 763 s each on 16 vCPUs (AMD EPYC)."]}